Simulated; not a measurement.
{"formula": "BaSrZrNbO6", "space_group": "F-43m", "property": "magnetic ground state among collinear orders", "method": {"name": "r²SCAN", "program": "dft", "known_error": "On oxides and halides that come out as metals without a U in our tests, it told rightly whether a magnet has a net moment or is an antiferromagnet in 25 of 44, and gave moments to 32 of 38 that have no magnetic order. Its competing phases and elements may have used any of our builds. Put on one zero, their energies agreed within 0.13 meV per atom in nine of ten, but about one magnetic run in fifty ended in another state."}, "structure": {"cell": {"a": 8.245}, "sites": [["Ba", "4a", 0, 0, 0], ["Sr", "4b", 0.5, 0.5, 0.5], ["Zr", "4c", 0.25, 0.25, 0.25], ["Nb", "4d", 0.75, 0.75, 0.75], ["O", "24g", 0.5047, 0.25, 0.25]], "relaxed_in": "r²SCAN", "starting_structure": "a calculated one from the Materials Project"}, "values": {"magnetic_order": "none", "kind_of_order_is_decided_in_this_method": true, "net_moment_μB_per_formula_unit": 0.0}, "ground_state": {"method": "r²SCAN", "program": "dft", "energy_above_hull_meV_per_atom": 42}, "notes_on_the_results": {"notes": ["No lower state came from starting with parallel or opposed spins. The first, coarse run had moments, which died in the relaxation."]}}